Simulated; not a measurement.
{"formula": "Ba2Ga5Ge3", "space_group": "Ibam", "property": "plasma frequency and Fermi velocity", "method": {"name": "r²SCAN", "program": "The DFT code and BoltzTraP2 26.3.1", "known_error": "In our tests on 28 metals, its plasma frequencies missed the measured ones by 13% in the median and were mostly too high, most of all in the magnets Fe and FeSn, at 1.7 and 2.6 times the measured."}, "notes": ["BoltzTraP2 interpolated the bands from 11796 irreducible k-points. The sums over the Fermi surface are at 300 K, without spin–orbit coupling. The plasma frequency is Drude's, unscreened. All electrons are taken to have one mean free path λ, which isn't calculated. Correlations that make electrons heavier are left out."], "structure": {"cell": {"a": 10.091, "b": 13.485, "c": 6.723}, "sites": [["Ba", "8j", 0.2499, 0.3744, 0], ["Ga", "4a", 0, 0, 0.25], ["Ga", "8g", 0, 0.2493, 0.25], ["Ga", "8j", 0.1199, 0.627, 0], ["Ge", "4b", 0.5, 0, 0.25], ["Ge", "8j", 0.123, 0.1232, 0]], "relaxed_in": "r²SCAN", "starting_structure": "a calculated one from the Alexandria database"}, "values": {"plasma_frequency_eV": 4.38, "rms_fermi_velocity_1e5_m_per_s": 7.61, "resistivity_times_mean_free_path_1e-16_ohm_m2": 21.0, "lowest_plasma_frequency_eV": 1.83, "highest_plasma_frequency_eV": 5.3, "resistivity_times_mean_free_path_along_best_axis_1e-16_ohm_m2": 14.2, "resistivity_times_mean_free_path_along_worst_axis_1e-16_ohm_m2": 92.7}, "ground_state": {"method": "r²SCAN", "program": "dft", "energy_above_hull_meV_per_atom": 66, "magnetic_order": "none"}, "notes_on_the_results": {"notes": ["The plasma frequency is 5.30 eV along c, 5.11 along b and 1.83 along a, with a root mean square of 4.38. On their own k-mesh, these sums have 0.29 states per eV and atom at the Fermi level.", "The resistivity times λ is 14.2 × 10⁻¹⁶ Ω m² along c, 16.3 along b and 92.7 along a, with a harmonic mean of 21.0."]}, "run_times": {"this_property": ["r²SCAN single point with band energies, 21 runs (20 atoms, 96 k-points): from 18 s (bands at 38 k-points) to 9.3 min (bands at 1,685 k-points) on 16 vCPUs, summing to 49 min.", "BoltzTraP2, band interpolation and Boltzmann transport, 5 runs (20 atoms, 7 bands): from 4 s (38 irreducible k-points) to 20 s (1,408 irreducible k-points) on 4 vCPUs (Intel Xeon), summing to 42 s.", "BoltzTraP2, band interpolation and Boltzmann transport, 2 runs (20 atoms, 7 bands): 71 s (3,932 irreducible k-points) and 7.6 min (11,796 irreducible k-points) on 32 vCPUs.", "Together these used 18 vCPU-hours."]}}